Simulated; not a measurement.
{"material": "amorphous SiO₂/largely crystalline HfO₂ with an oxide layer of Pm, at 10.9×10¹⁴ cations/cm²", "family": "thinner and thicker dipole layers between amorphous silica and largely crystalline hafnia", "design": {"dopant": "Pm", "codopant": null, "share": 50, "cations": 12}, "added_cations_1e14_per_cm2": {"Pm": 10.88}, "method": "Learned potentials made this structure. NEP89 quenched the two films, and PET-MAD relaxed them, and then, with every mass set to 25 u, melted the middle of the stack at 5000 K, held it at 3200 K for 4.5 ps, cooled it to 1400 K in 9 ps and then to 100 K, and relaxed it. r²SCAN in our DFT code at 500 eV (PAW, Γ point, dipole correction) then relaxed it for up to 12 steps, towards 0.12 eV/Å. Atoms tagged 0 stayed where the potentials put them, and those tagged 2 moved as one body. The undoped stacks' and crystalline oxides' values were calculated beforehand in our DFT code, with the same PAW files. A threshold shift is the vacuum step of a blank, which is the same stack with a layer of HfO₂, less this stack's. The learned potential is poor for open 4f shells, so it melted La in place of Pm, and only the DFT relaxation tells the two apart. There Pm is trivalent, with its 4f electrons held in the core, so their levels are left out of the gap. The blank's layer has as many cations as this one. What HSE06 adds to the blank is taken from a blank with eight. No cell was tested for whether bonds still join the silica to the hafnia.", "check_against_measurements": "At this dose the method failed its check. With La, Al and Y, mean shifts from the blank were 0.37 V off, where predicting no shift gives 0.29, though the three came out in the measured order. From the stack with no layer, which wasn't the check's zero, they were 0.20 V off. The measured values were interpolated or scaled from other doses, and the other elements and quantities are unchecked at this one. No measured shift was compared for Pm.", "limits": "There is no silicon channel, gate metal or fixed charge, and the layer was put at the interface by hand. The potentials have no explicit long-range electrostatics. PET-MAD's energies favour large dipoles more than r²SCAN's do, so it probably exaggerates differences between layers. The slab's free faces can set its gap. The melt's height is fixed by an assumed volume for each oxide, which the added thickness mostly repeats.", "note": "This is one small glass. Its step scatters from glass to glass by 0.6 to 1.2 V, depending on the layer, so only the mean of many is a prediction. A state's shares are as our DFT code divides it among the atoms, and another division would give other shares.", "caution": "Some of these results are doubtful; see the notes after them.", "zero_of_the_shifts": "The blank only adds HfO₂ to HfO₂, which should shift nothing, yet its vacuum step lies 0.41 ± 0.05 V from that of the stack with no layer, for an unknown cause. So the zero of these shifts is unsure by about that much, and those from the blank were mostly more negative than the measured ones.", "threshold_shift_of_all_cells_V": {"mean": -0.833, "standard_error": 0.078, "cells": 128, "mean_from_the_stack_with_no_layer": -0.423}, "r2SCAN": {"vacuum_step_hafnia_less_silica_eV": -2.07, "slab_gap_eV": 3.66, "highest_filled_state_shares": {"O": 0.95, "Si": 0.01, "Hf": 0.0, "Pm": 0.04}, "lowest_empty_state_shares": {"O": 0.4, "Si": 0.0, "Hf": 0.6, "Pm": 0.0}, "threshold_shift_V": -0.721, "largest_force_left_eV_per_angstrom": 0.588, "dopants": {"Pm": {"effective_coordination_number": 5.41, "oxygen_bond_angstrom": 2.371, "share_of_its_oxygens_on_Si": 0.41, "share_of_its_oxygens_on_Hf": 0.43}}, "Si_O_Si_bridges": 40, "oxygens_on_one_Si": 16, "O_O_bonds": 0}, "structure_from_the_learned_potentials": {"cell_angstrom": [10.5, 10.5, 31.0], "elements": "O O O O O O Si O O O O Si O Si O O O O O O Si Si O O O Si O O Si Si O O Si O O O Si Si O O O Si O Si O Si O O O O O Si Si Si O O Si Si O Si O Si O Si O O O Si O O O Si O Hf Hf O O Hf O Hf Hf O O Hf O O Hf O O O O O Hf Hf Hf O O O O O O Hf O Hf O O O Hf O Hf O Hf Hf Hf O O Hf O O O O O O Hf O O O O O O O O Hf O O O Hf Hf O O Hf Hf O O Pm Pm Pm Pm O Pm O O O O O O Pm O Pm O O O Pm O O Pm Pm O O O O Pm O Pm", "tags": "011100101001001010101011100101000010110010110100011001110010010011011101122211221122222221111111222122221222111221111121211112221121122121222111111111111111111111111111111111", "positions_angstrom": [[5.513, 0.102, 5.7], [9.653, 0.764, 10.074], [9.544, 6.594, 9.879], [6.235, 7.052, 10.526], [1.048, 9.253, 6.463], [4.401, 6.578, 8.588], [4.343, 3.738, 9.86], [0.268, 1.223, 5.658], [6.096, 1.023, 12.875], [9.171, 1.807, 7.645], [7.974, 6.078, 5.53], [6.627, 10.389, 11.881], [6.774, 4.021, 6.509], [9.333, 6.546, 8.272], [9.061, 2.372, 12.28], [2.059, 8.61, 8.777], [10.38, 6.096, 12.607], [5.366, 3.629, 8.59], [8.328, 7.482, 12.038], [2.837, 3.448, 9.15], [5.146, 7.665, 9.522], [8.251, 4.642, 6.309], [3.979, 5.15, 10.693], [8.299, 4.899, 11.438], [2.788, 5.974, 12.979], [6.03, 10.327, 8.714], [4.247, 4.987, 6.546], [6.359, 0.113, 10.274], [10.263, 1.562, 8.797], [2.443, 8.312, 10.295], [8.074, 7.434, 7.717], [4.642, 2.486, 6.291], [9.298, 1.867, 6.024], [9.106, 3.44, 5.587], [0.231, 0.448, 12.534], [2.879, 0.58, 6.199], [9.415, 0.933, 11.682], [3.489, 8.506, 16.684], [4.71, 0.629, 8.173], [7.489, 8.835, 5.604], [8.736, 4.384, 14.645], [4.408, 0.924, 6.583], [3.234, 2.312, 16.953], [2.745, 3.812, 16.56], [7.22, 0.104, 7.66], [2.597, 5.549, 11.452], [5.75, 8.758, 8.476], [9.016, 5.047, 7.698], [2.831, 7.26, 6.642], [1.956, 1.612, 10.945], [1.82, 9.386, 11.33], [1.318, 0.357, 6.579], [1.547, 7.996, 7.369], [1.681, 3.035, 10.202], [0.668, 7.334, 19.585], [1.618, 4.2, 11.366], [7.268, 7.373, 6.284], [4.265, 6.544, 6.966], [8.258, 10.379, 12.106], [5.257, 3.793, 6.978], [1.049, 0.831, 8.116], [6.71, 7.406, 12.055], [5.643, 7.14, 6.324], [7.098, 10.354, 6.048], [4.987, 2.868, 11.02], [4.044, 8.405, 10.457], [0.276, 7.023, 7.652], [1.784, 0.387, 12.007], [4.022, 7.38, 19.891], [0.282, 2.972, 9.418], [8.124, 0.929, 5.386], [9.205, 6.205, 11.456], [5.965, 3.074, 18.33], [0.445, 1.883, 25.183], [0.446, 7.138, 25.181], [5.698, 3.036, 25.604], [2.18, 1.983, 21.755], [9.184, 3.689, 19.892], [9.199, 8.288, 25.606], [9.196, 9.723, 24.077], [2.178, 3.464, 20.346], [9.212, 10.359, 21.784], [2.19, 8.286, 25.607], [7.445, 7.14, 25.186], [7.445, 0.634, 23.596], [3.945, 0.634, 23.594], [2.196, 4.472, 24.084], [5.696, 8.287, 25.614], [9.196, 5.846, 25.555], [5.706, 4.724, 21.939], [9.202, 4.759, 21.874], [2.229, 4.692, 21.927], [7.332, 0.667, 21.462], [5.599, 8.66, 20.334], [0.579, 0.652, 21.391], [0.506, 4.82, 19.919], [7.449, 3.36, 23.79], [3.946, 5.885, 23.599], [0.449, 5.877, 23.602], [2.378, 3.708, 14.969], [0.447, 3.351, 23.792], [3.945, 7.136, 25.186], [5.693, 0.596, 25.551], [2.194, 9.721, 24.076], [2.172, 7.24, 21.616], [0.445, 8.601, 23.783], [2.198, 5.844, 25.556], [5.697, 4.476, 24.08], [3.957, 9.966, 19.864], [3.874, 0.819, 21.464], [3.842, 5.0, 16.777], [5.695, 9.724, 24.082], [9.199, 4.474, 24.083], [7.463, 6.174, 21.44], [5.698, 7.252, 21.819], [7.363, 4.825, 19.886], [5.735, 3.397, 20.287], [5.624, 9.915, 21.971], [2.194, 3.033, 25.612], [6.321, 1.118, 16.024], [3.946, 3.359, 23.795], [9.464, 6.823, 17.59], [9.154, 3.182, 18.001], [3.958, 6.08, 21.522], [3.996, 4.689, 19.99], [9.194, 0.593, 25.55], [3.946, 8.608, 23.797], [0.445, 0.627, 23.598], [5.62, 1.889, 21.624], [7.885, 2.344, 20.599], [7.444, 5.886, 23.602], [0.315, 2.259, 20.09], [2.246, 8.553, 20.017], [9.196, 3.035, 25.609], [5.694, 5.845, 25.554], [9.305, 10.304, 17.31], [7.446, 1.89, 25.179], [0.352, 6.202, 21.423], [7.445, 8.608, 23.795], [2.194, 0.591, 25.548], [3.944, 1.886, 25.18], [0.855, 6.29, 17.597], [0.782, 10.043, 19.71], [2.215, 9.904, 21.86], [1.228, 7.74, 13.894], [8.616, 6.578, 15.229], [4.511, 5.639, 14.579], [0.274, 1.503, 17.486], [4.929, 8.159, 17.388], [5.52, 6.0, 18.123], [7.031, 7.417, 19.639], [6.262, 6.348, 13.174], [1.923, 6.837, 10.706], [2.753, 0.449, 13.249], [6.69, 5.618, 16.261], [6.97, 10.133, 19.757], [6.816, 3.499, 12.327], [6.164, 8.916, 12.402], [7.364, 3.28, 16.308], [3.396, 10.122, 16.519], [5.574, 3.492, 14.383], [9.158, 7.303, 21.347], [0.133, 3.69, 13.777], [3.258, 7.737, 15.262], [1.508, 4.243, 17.579], [4.87, 0.882, 17.911], [9.112, 8.679, 19.098], [0.649, 6.26, 15.617], [2.26, 7.947, 17.736], [9.677, 8.614, 14.662], [9.878, 1.842, 15.401], [4.359, 1.501, 14.522], [3.81, 2.186, 19.872], [8.582, 0.036, 15.047]]}, "structure_after_r2SCAN": {"cell_angstrom": [10.5, 10.5, 31.0], "elements": "O O O O O O Si O O O O Si O Si O O O O O O Si Si O O O Si O O Si Si O O Si O O O Si Si O O O Si O Si O Si O O O O O Si Si Si O O Si Si O Si O Si O Si O O O Si O O O Si O Hf Hf O O Hf O Hf Hf O O Hf O O Hf O O O O O Hf Hf Hf O O O O O O Hf O Hf O O O Hf O Hf O Hf Hf Hf O O Hf O O O O O O Hf O O O O O O O O Hf O O O Hf Hf O O Hf Hf O O Pm Pm Pm Pm O Pm O O O O O O Pm O Pm O O O Pm O O Pm Pm O O O O Pm O Pm", "tags": "011100101001001010101011100101000010110010110100011001110010010011011101122211221122222221111111222122221222111221111121211112221121122121222111111111111111111111111111111111", "positions_angstrom": [[5.513, 0.102, 5.7], [9.662, 0.676, 10.006], [9.544, 6.613, 9.861], [6.144, 7.098, 10.559], [1.048, 9.253, 6.463], [4.401, 6.578, 8.588], [4.339, 3.696, 9.858], [0.268, 1.223, 5.658], [6.291, 1.113, 12.828], [9.171, 1.807, 7.645], [7.974, 6.078, 5.53], [6.711, 10.457, 11.813], [6.774, 4.021, 6.509], [9.333, 6.546, 8.272], [8.961, 2.414, 11.984], [2.059, 8.61, 8.777], [10.166, 5.876, 12.5], [5.366, 3.629, 8.59], [8.278, 7.494, 11.975], [2.837, 3.448, 9.15], [5.076, 7.698, 9.524], [8.251, 4.642, 6.309], [3.971, 5.087, 10.739], [7.974, 4.984, 11.194], [2.609, 5.955, 12.895], [6.03, 10.327, 8.714], [4.247, 4.987, 6.546], [6.404, 0.175, 10.241], [10.263, 1.562, 8.797], [2.348, 8.231, 10.292], [8.074, 7.434, 7.717], [4.642, 2.486, 6.291], [9.298, 1.867, 6.024], [9.106, 3.44, 5.587], [0.273, 0.622, 12.472], [2.879, 0.58, 6.199], [9.438, 0.942, 11.59], [3.068, 8.431, 16.425], [4.71, 0.629, 8.173], [7.489, 8.835, 5.604], [8.21, 4.265, 14.2], [4.408, 0.924, 6.583], [3.401, 2.243, 16.18], [2.481, 3.59, 16.149], [7.22, 0.104, 7.66], [2.52, 5.461, 11.384], [5.75, 8.758, 8.476], [9.016, 5.047, 7.698], [2.831, 7.26, 6.642], [1.998, 1.472, 10.774], [1.602, 9.245, 11.315], [1.318, 0.357, 6.579], [1.547, 7.996, 7.369], [1.696, 2.945, 10.17], [0.012, 7.442, 19.119], [1.604, 4.073, 11.366], [7.268, 7.373, 6.284], [4.265, 6.544, 6.966], [8.336, 10.343, 12.061], [5.257, 3.793, 6.978], [1.049, 0.831, 8.116], [6.665, 7.517, 12.035], [5.643, 7.14, 6.324], [7.098, 10.354, 6.048], [4.945, 2.768, 10.99], [3.949, 8.388, 10.478], [0.276, 7.023, 7.652], [1.768, 0.292, 11.885], [3.366, 7.32, 19.343], [0.269, 2.958, 9.432], [8.124, 0.929, 5.386], [9.029, 6.158, 11.345], [5.573, 3.034, 17.791], [-0.14, 1.796, 24.511], [-0.139, 7.051, 24.509], [5.113, 2.949, 24.933], [1.639, 1.918, 20.98], [8.579, 3.672, 19.302], [8.614, 8.201, 24.934], [8.611, 9.636, 23.405], [1.705, 3.408, 19.524], [8.627, 10.276, 21.071], [1.605, 8.199, 24.935], [6.86, 7.052, 24.514], [6.86, 0.547, 22.925], [3.36, 0.547, 22.922], [1.611, 4.385, 23.412], [5.111, 8.2, 24.942], [8.611, 5.758, 24.883], [5.134, 4.648, 21.317], [8.675, 4.686, 21.208], [1.611, 4.632, 21.186], [6.742, 0.58, 20.788], [4.999, 8.572, 19.562], [0.001, 0.655, 20.727], [-0.093, 4.927, 19.115], [6.864, 3.273, 23.118], [3.36, 5.798, 22.927], [-0.136, 5.79, 22.93], [1.719, 3.477, 14.722], [-0.138, 3.264, 23.12], [3.36, 7.049, 24.514], [5.108, 0.509, 24.879], [1.609, 9.634, 23.404], [1.58, 7.198, 21.063], [-0.14, 8.514, 23.111], [1.613, 5.756, 24.884], [5.112, 4.389, 23.408], [3.366, 9.93, 19.234], [3.317, 0.754, 20.801], [3.393, 4.947, 16.304], [5.11, 9.637, 23.41], [8.614, 4.387, 23.411], [6.882, 6.169, 20.814], [5.113, 7.177, 21.111], [6.766, 4.828, 19.269], [5.2, 3.293, 19.711], [5.067, 9.799, 21.282], [1.608, 2.946, 24.94], [6.036, 0.972, 15.609], [3.361, 3.272, 23.123], [8.939, 6.878, 17.143], [8.68, 3.241, 17.397], [3.355, 6.008, 20.88], [3.504, 4.649, 19.334], [8.609, 0.506, 24.878], [3.361, 8.52, 23.125], [-0.14, 0.54, 22.926], [5.063, 1.798, 21.065], [7.289, 2.311, 19.999], [6.859, 5.799, 22.93], [-0.337, 2.293, 19.508], [1.676, 8.562, 19.472], [8.611, 2.948, 24.938], [5.109, 5.758, 24.882], [8.712, 10.248, 16.971], [6.861, 1.803, 24.507], [-0.209, 6.172, 20.814], [6.86, 8.521, 23.123], [1.609, 0.504, 24.876], [3.36, 1.799, 24.508], [0.239, 6.211, 17.333], [0.26, 10.126, 19.044], [1.62, 9.861, 21.235], [0.881, 7.463, 13.818], [8.236, 6.436, 14.883], [4.373, 5.704, 14.309], [-0.36, 1.459, 17.08], [4.497, 8.116, 17.236], [5.073, 5.829, 17.698], [6.561, 7.396, 19.033], [6.214, 6.619, 13.286], [1.868, 6.713, 10.571], [2.854, 0.282, 13.008], [6.287, 5.561, 15.931], [6.327, 10.143, 19.044], [6.795, 3.435, 12.205], [6.168, 9.04, 12.371], [6.921, 3.191, 15.842], [2.971, 10.029, 16.292], [5.276, 3.597, 14.007], [8.579, 7.258, 20.846], [-0.242, 3.61, 13.568], [2.969, 7.628, 15.02], [1.394, 3.628, 17.437], [4.566, 0.759, 17.408], [8.54, 8.681, 18.589], [0.161, 5.892, 15.37], [1.731, 7.833, 17.324], [9.372, 8.433, 14.473], [9.303, 1.73, 15.027], [4.268, 1.549, 14.106], [3.38, 2.133, 19.216], [8.129, -0.129, 14.769]]}, "notes_on_the_results": {"known_limit": "Where our DFT code holds a lanthanide's 4f shell in the core, it uses pslibrary's PAW files with an added f projector. That projector was set by agreement with VASP, so a repeat in VASP isn't wholly independent. "}, "run_times": ["melt and quench of 2 cells with the learned potential PET-MAD, 64 runs (174 atoms): 4,081 to 6,000 s each on 4 vCPUs (AMD EPYC).", "r²SCAN relaxation in our DFT code, 128 runs (174 atoms): 169 to 997 s each on 16 vCPUs (AMD EPYC, Intel Xeon).", "HSE06 single point in our DFT code, 4 runs (174 atoms): 548 to 1,548 s each on 16 vCPUs (AMD EPYC, Intel Xeon)."]}